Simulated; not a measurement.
{"formula": "La3Cu2Sn3", "space_group": "Cmcm", "property": "Bader charges", "method": {"name": "r²SCAN, with Bader's analysis of the density", "program": "our DFT code", "known_error": "In our tests on over 100 crystals, our DFT code's and VASP's mean charges of an element differed by 0.01 e in the median, and by about 0.3 e at most, in perchlorates, where our DFT code's match a calculation with all the electrons."}, "notes": ["Sites are numbered by element in the order of the structure's list, and are given only where an element's atoms differ by 0.05 e or more.", "A Bader charge is not an oxidation state: in a salt it's usually smaller, and in an alloy it also counts how the atoms share the space.", "Our own script averages the atoms' charges, and gives any maximum of the density on a bond between two like atoms of a non-metal or metalloid to those atoms.", "Electrons between the atoms, as in an electride, count as an atom's unless the density has a maximum there.", "The values leave out spin–orbit coupling.", "The remaining notes are on the crystal's structure and ground state.", "r²SCAN can give a metal moments that are too large, or that the real one lacks, and can choose the wrong order."], "caution": "The crystal's structure or ground state is in some doubt; see the notes after the results.", "structure": {"cell": {"a": 4.625, "b": 11.502, "c": 15.64}, "sites": [["La", "4c", 0, 0.1259, 0.25], ["La", "8f", 0, 0.4123, 0.1118], ["Cu", "8f", 0, 0.2904, 0.5964], ["Sn", "4c", 0, 0.8271, 0.25], ["Sn", "8f", 0, 0.1242, 0.0383]], "relaxed_in": "r²SCAN", "starting_structure": "a calculated one from the Alexandria database"}, "values": {"mean_charges_e": {"La": 1.32, "Cu": -0.5, "Sn": -0.98}, "charges_of_unlike_sites_e": {"La1": 1.25, "La2": 1.35, "Sn1": -1.38, "Sn2": -0.78}, "mean_basin_volumes_Å3": {"La": 25.5, "Cu": 19.1, "Sn": 31.1}}, "ground_state": {"method": "r²SCAN", "program": "our DFT code", "energy_above_hull_meV_per_atom": 49, "magnetic_order": "antiferromagnetic", "kind_of_order_is_decided_in_this_method": false}, "notes_on_the_results": {"notes": ["The remaining notes are on the crystal's structure and ground state.", "The magnetic order is undecided, since the lowest states are too close to rank with confidence."]}, "run_times": {"this_property": ["Our DFT code, r²SCAN single point with Bader charges (16 atoms, 288 k-points, spin-polarised): 4.8 min on 16 vCPUs (Intel Xeon)."]}}